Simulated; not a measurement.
{"formula": "Zr2IrSi2", "space_group": "P4/mbm", "property": "electron–phonon coupling and superconductivity", "method": {"name": "Harmonic phonons and their coupling to the electrons by linear response in r²SCAN, without spin–orbit coupling, and then the isotropic Eliashberg equations, with an assumed μ* of 0.13, the conventional value (arXiv:cond-mat/9604124), which we take at the phonons' root mean square energy", "program": "dft", "known_error": "In our tests on 39 superconductors it gave 0.3 to 5.5 times the measured transition temperature, and typically 1.3 times, on 20 its λ was typically 1.5 times the value inferred from experiment, and a few metals that hardly superconduct, or don't, got transitions of up to 12 K."}, "notes": ["The mesh of phonons stands for a supercell 12 Å wide. The electrons' smearing of 0.4 eV, with which the phonons were calculated, can hide a weak charge-density wave. For the sums over the Fermi surface, the phonons and their coupling were interpolated onto a much denser mesh.", "Spin–orbit coupling is left out, which may matter with Ir.", "A transition temperature of zero means that none was found down to 0.1 K.", "Our own script gets the gap at 0 K, which is Δ and not 2Δ, from the isotropic transition by Mitrović's fit, the coherence length from that gap, and the penetration depth from λ and the plasma energy, as means over directions for a crystal without defects."], "caution": "Some of these results are doubtful; see the notes after them.", "structure": {"cell": {"a": 6.262, "c": 4.238}, "sites": [["Zr", "4g", 0.1689, 0.6689, 0], ["Ir", "2b", 0, 0, 0.5], ["Si", "4h", 0.3646, 0.8646, 0.5]], "relaxed_in": "r²SCAN", "starting_structure": "a calculated one from the Alexandria database"}, "values": {"electron_phonon_coupling_lambda": 0.35, "lambda_by_the_element_that_moves": {"Zr": 0.17, "Ir": 0.12, "Si": 0.07}, "three_lowest_branches_share_of_lambda_percent": 23, "most_strongly_coupled_share_of_the_zone_that_gives_half_of_lambda_percent": 36, "superconducting_temperature_K": 0.12, "superconducting_temperature_at_other_mu_star_K": {"0.10": 0.37, "0.16": 0}, "superconducting_temperature_anisotropic_K": 0.17, "superconducting_temperature_by_mcmillans_formula_K": 0.14, "superconducting_temperature_by_allen_and_dynes_formula_K": 0.14, "superconducting_gap_meV": 0.018, "london_penetration_depth_nm": 100, "coherence_length_nm": 2300, "sommerfeld_coefficient_with_phonon_enhancement_mJ_per_K2_per_mol_of_formula_units": 7.4, "states_of_both_spins_at_fermi_level_per_eV_per_atom": 0.46, "plasma_energy_eV": 2.3, "root_mean_square_fermi_speed_1e6_m_per_s": 0.27, "coupling_weighted_logarithmic_mean_phonon_energy_meV": 19, "coupling_weighted_root_mean_square_phonon_energy_meV": 25, "lambda_times_mean_square_phonon_energy_meV2": 220, "phonon_energy_below_which_half_of_lambda_lies_meV": 17, "highest_phonon_energy_meV": 58}, "ground_state": {"method": "r²SCAN", "program": "dft", "energy_above_hull_meV_per_atom": 13, "magnetic_order": "none"}, "notes_on_the_results": {"notes": ["The anisotropic transition temperature is from equations that let the gap vary over the Fermi surface, and follow the density of states away from the Fermi level. At a quarter of that temperature, the middle 90% of the states at the Fermi level have gaps of 0.015 to 0.033 meV, a spread of 73% of their mean. With a transition under 1 K, that spread is unsure, and isn't among the values.", "With an eighth of the points on the mesh for the Fermi surface, λ comes out within 1%, and the transition within 0.1 K. The full mesh's density of states is within 3% of the converged one. The phonons' own mesh wasn't refined. At q = (0.5, 0, 0) and q = (0.5, 0, 0.5) in the reciprocal axes of the cell that is given, where a distortion would double the primitive cell, the phonons are merely interpolated, so an instability there could be missed."]}, "run_times": {"this_property": ["r²SCAN single point, 2 runs (10 atoms): 9 s (54 k-points) and 31 s (512 k-points) on 4 vCPUs (Intel Xeon).", "r²SCAN relaxation (10 atoms, 216 k-points, 2 steps): 16 s on 4 vCPUs (Intel Xeon).", "r²SCAN DFPT electron–phonon coupling with its ground state, Boltzmann resistivity and Eliashberg equations (10 atoms, 216 k-points, 8-point q-mesh, 4,096-point fine k- and q-mesh): 26 min on 60 vCPUs (Intel Xeon).", "Together these used 26 vCPU-hours."]}}